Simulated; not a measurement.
{"formula": "AgZnCr4S8", "space_group": "F-43m", "property": "Raman spectrum", "method": {"name": "harmonic modes at Γ, from force constants by displacements in r²SCAN", "program": "The DFT code, with our own scripts for the modes and their symmetries", "known_error": "In our tests on 8 metals, half of 23 measured Raman lines were met within 2.1%, but three were 13 to 15% off."}, "notes": ["Only a few kinds of bond are examined in naming a mode's motion, so it may also stretch others.", "The lines' areas aren't calculated.", "Scattering by magnons is left out.", "The k-points can move a metal's low modes far: in our tests a denser mesh raised one by half in one metal, and made a large imaginary one real in another.", "The remaining notes are on the crystal's structure and ground state.", "Without a U, r²SCAN can turn an insulating sulfide or selenide with moments into a metal, as r²SCAN did GaV₄S₈ in our tests, though most such metals had no gap in HSE06 either.", "r²SCAN can give a metal moments that are too large, or that the real one lacks, and can choose the wrong order."], "caution": "Some of these results are doubtful; see the notes after them.", "values": {"lines_allowed_by_symmetry": 13, "strongest_line_cm-1": null, "strongest_line_percent_of_area": null, "strongest_line_efficiency_1e-9_per_cm_per_sr": null, "total_efficiency_1e-9_per_cm_per_sr": null, "lines": [{"frequency_cm-1": 93, "symmetry": "T2", "kinetic_energy_and_motion": "Ag 69%, S 17%"}, {"frequency_cm-1": 122, "symmetry": "T2", "kinetic_energy_and_motion": "Zn 69%, S 15%"}, {"frequency_cm-1": 185, "symmetry": "E", "kinetic_energy_and_motion": "Cr 82%, S 18%"}, {"frequency_cm-1": 229, "symmetry": "T2", "kinetic_energy_and_motion": "Cr 57%, S 22%"}, {"frequency_cm-1": 240, "symmetry": "E", "kinetic_energy_and_motion": "S 99%"}, {"frequency_cm-1": 276, "symmetry": "T2", "kinetic_energy_and_motion": "S 93%"}, {"frequency_cm-1": 279, "symmetry": "A1", "kinetic_energy_and_motion": "Cr 84%, S 16%"}, {"frequency_cm-1": 283, "symmetry": "E", "kinetic_energy_and_motion": "S 83%, Cr 17%; stretches Cr–S"}, {"frequency_cm-1": 295, "symmetry": "T2", "kinetic_energy_and_motion": "S 55%, Cr 45%; stretches Cr–S"}, {"frequency_cm-1": 330, "symmetry": "T2", "kinetic_energy_and_motion": "S 87%"}, {"frequency_cm-1": 357, "symmetry": "T2", "kinetic_energy_and_motion": "S 71%, Cr 27%; stretches Cr–S"}, {"frequency_cm-1": 363, "symmetry": "A1", "kinetic_energy_and_motion": "S 92%; stretches Cr–S and Zn–S"}, {"frequency_cm-1": 389, "symmetry": "A1", "kinetic_energy_and_motion": "S 91%; stretches Cr–S"}], "optical_modes_by_where_symmetry_allows_them": {"Raman": "3A1 + 3E", "Raman and infrared": "7T2", "neither Raman nor infrared": "3T1"}}, "structure": {"cell": {"a": 10.074}, "sites": [["Ag", "4a", 0, 0, 0], ["Zn", "4c", 0.25, 0.25, 0.25], ["Cr", "16e", 0.6258, 0.6258, 0.6258], ["S", "16e", 0.3846, 0.3846, 0.3846], ["S", "16e", 0.8611, 0.8611, 0.8611]], "relaxed_in": "r²SCAN", "starting_structure": "a calculated one, made by putting other elements into a structure from the Materials Project or the Crystallography Open Database and relaxing it with the learned potential PET-OMat"}, "ground_state": {"method": "r²SCAN", "program": "dft", "energy_above_hull_meV_per_atom": 12, "magnetic_order": "ferromagnetic"}, "notes_on_the_results": {"notes": ["In r²SCAN the crystal has no gap, so any laser would be in resonance.", "A separate calculation of its harmonic spectrum, by frozen waves, found no imaginary mode at its own wavevectors.", "The remaining notes are on the crystal's structure and ground state.", "The ground state's Fermi level lies about 0.2 eV below a gap of about 1.0 eV, with 1 hole between them for every 14 atoms."]}, "run_times": {"this_property": ["r²SCAN finite-difference Γ-point phonons with their ground state (14 atoms, 7×7×7 k-mesh, spin-polarised): 10 min on 16 vCPUs (Intel Xeon)."]}}